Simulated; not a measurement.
{"formula": "ZrNb2AlB8", "space_group": "P6/mmm", "property": "Bader charges", "method": {"name": "r²SCAN, with Bader's analysis of the density", "program": "our DFT code", "known_error": "In our tests on over 100 crystals, our DFT code's and VASP's mean charges of an element differed by 0.01 e in the median, and by about 0.3 e at most, in perchlorates, where our DFT code's match a calculation with all the electrons."}, "notes": ["Sites are numbered by element in the order of the structure's list, and are given only where an element's atoms differ by 0.05 e or more.", "A Bader charge is not an oxidation state: in a salt it's usually smaller, and in an alloy it also counts how the atoms share the space.", "Our own script averages the atoms' charges, and gives any maximum of the density on a bond between two like atoms of a non-metal or metalloid to those atoms.", "Electrons between the atoms, as in an electride, count as an atom's unless the density has a maximum there."], "values": {"mean_charges_e": {"Zr": 1.56, "Nb": 1.39, "Al": 2.33, "B": -0.83}, "charges_of_unlike_sites_e": {"B1": -0.75, "B2": -0.91}, "mean_basin_volumes_Å3": {"Zr": 11.7, "Nb": 11.8, "Al": 4.4, "B": 9.1}}, "structure": {"cell": {"a": 3.061, "c": 13.798}, "sites": [["Zr", "1a", 0, 0, 0], ["Nb", "2e", 0, 0, 0.252], ["Al", "1b", 0, 0, 0.5], ["B", "4h", "1/3", "2/3", 0.1313], ["B", "4h", "1/3", "2/3", 0.3824]], "relaxed_in": "r²SCAN", "starting_structure": "a calculated one, made by putting other elements into a structure from the Materials Project or the Crystallography Open Database and relaxing it with the learned potential PET-OMat"}, "ground_state": {"method": "r²SCAN", "program": "our DFT code", "energy_above_hull_meV_per_atom": 39, "magnetic_order": "none"}, "run_times": {"this_property": ["Our DFT code, r²SCAN single point with Bader charges (12 atoms, 1,024 k-points): 23 s on 4 vCPUs (AMD EPYC)."]}}